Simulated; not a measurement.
{"formula": "ScAuZnGa", "space_group": "F-43m", "property": "orbital make-up of the electronic states", "method": {"name": "r²SCAN, with Löwdin's projections of the states", "program": "our DFT code", "known_error": "In our tests on 61 crystals, our DFT code and VASP agreed within 0.05 eV on a centre and 1 point on a share nine times in ten, but another choice of orbitals often changes a share by 10 to 60% of itself, and typically moves a centre by 0.1 eV, or by 0.3 for an early metal's d and 0.7 for a metal's p."}, "notes": ["Our DFT code projects the states on free atoms' orbitals, made orthogonal by Löwdin's method, and our own script averages over energy, so counts and shares are approximate.", "A shell's centre is the mean energy of the middle 80% of its filled states, over all its element's atoms, and its marks are the means around their 10% and 90% points. Its count includes its share of the bonds, so a formally empty shell has one too.", "In our tests against measurement (in arXiv:1505.05245 and arXiv:2007.11150), r²SCAN put the d states of Zn and Cd 1.6 to 3.2 eV too high.", "Energies are from the Fermi level, and states are counted down to −12 eV, or −17 for Sc 3d, Zn 3d, Ga 4s and Ga 4p. A shell may have gaps between its marks, so its centre is a mean and needn't be a level. Weight in a distant band can pull a mark far out, and the centre too.", "Densities of states are of both spins, and are converged to about 5%, except beside narrow peaks and in dips. Those at the Fermi level are averaged over about 0.1 eV, so beside a steep edge they take in its tail.", "The rest of the states lies in shells that aren't named, such as most elements' outer s, or in no orbital, as between the atoms. Most metals' empty p shells aren't projected on, so their neighbours' counts and shares take in part of that weight.", "The d shell of Sc is wide enough to take in part of the neighbours' states, so its weight in the filled states and at the Fermi level can be too high.", "These states are calculated without spin–orbit coupling, which would split Au 5d."], "values": {"filled_shells": {"Sc 3d": {"electrons_per_atom": 2.1, "centre_eV": -2.64, "lower_mark_eV": -6.6, "upper_mark_eV": -0.5}, "Au 5d": {"electrons_per_atom": 9.6, "centre_eV": -5.42, "lower_mark_eV": -6.6, "upper_mark_eV": -4.2}, "Zn 3d": {"electrons_per_atom": 10.0, "centre_eV": -7.87, "lower_mark_eV": -8.1, "upper_mark_eV": -7.3}, "Ga 4s": {"electrons_per_atom": 1.4, "centre_eV": -6.81, "lower_mark_eV": -9.2, "upper_mark_eV": -2.7}, "Ga 4p": {"electrons_per_atom": 2.8, "centre_eV": -3.41, "lower_mark_eV": -7.2, "upper_mark_eV": -0.9}}, "states_at_the_fermi_level_per_eV_per_atom": 0.27, "mean_states_per_eV_per_atom_in_ranges_from_the_fermi_level": {"−1.5 to 0 eV": 0.35, "−0.3 to 0 eV": 0.24, "0 to 0.3 eV": 0.4, "0 to 1.5 eV": 0.6}, "shares_at_the_fermi_level_percent": {"Sc 3d": 42, "Ga 4p": 25, "Au 5d": 6, "Ga 4s": 3, "Zn 3d": 1, "the rest": 23}, "states_at_the_fermi_level_per_eV_per_atom_of_its_element": {"Sc 3d": 0.44, "Au 5d": 0.065, "Zn 3d": 0.008, "Ga 4s": 0.036, "Ga 4p": 0.27}}, "structure": {"cell": {"a": 6.48}, "sites": [["Sc", "4a", 0, 0, 0], ["Au", "4c", 0.25, 0.25, 0.25], ["Zn", "4b", 0.5, 0.5, 0.5], ["Ga", "4d", 0.75, 0.75, 0.75]], "relaxed_in": "r²SCAN", "starting_structure": "a calculated one from the Alexandria database"}, "ground_state": {"method": "r²SCAN", "program": "our DFT code", "energy_above_hull_meV_per_atom": 114, "magnetic_order": "none"}, "notes_on_the_results": {"notes": ["Within 1.5 eV of the Fermi level the density of states, per eV and atom and averaged over about 0.1 eV, is highest (1.71) at +1.40 eV. Within 1.5 eV of the Fermi level it is lowest (0.19) at +0.60 eV."]}, "run_times": {"this_property": ["Our DFT code, r²SCAN single point with density of states (4 atoms, 10×10×10 k-mesh, 18×18×18 k-mesh for the density of states): 19 s on 4 vCPUs (AMD EPYC)."]}}